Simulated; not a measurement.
{"formula": "Fe3Pd12Al", "space_group": "P4/mmm", "property": "magnetocrystalline anisotropy and orbital moments", "method": {"name": "r²SCAN with spin–orbit coupling, in the projected form, by second variation, summed by tetrahedra", "program": "dft", "known_error": "On 20 ferromagnetic metals in our tests, given their measured structures and orders, it had the measured easy direction for 16 and the anisotropy constant within a factor of two for 10, but another order can reverse its sign. r²SCAN has no unique form for spins that can tilt. On 60 random magnets with small cells, in the DFT code but with smearing, older PAW data and coarser k-meshes, the spin–orbit part in its multicollinear form, which we trust less, differed from the projected form's by a median of 21%, and had the other sign for 6. In the projected form, second variation came within 10% of self-consistent runs for 56 of the 58 of those that had both."}, "notes": ["The anisotropy is for 0 K, and includes the dipolar energy. We haven't tested the orbital moments against measurements.", "An element's sites are numbered as they come in the structure.", "The remaining notes are on the crystal's structure and ground state.", "r²SCAN puts the magnetic metals Cr, Fe and Co too low in energy beside many of their compounds, so one that has been made can seem unstable, most of all where that element is among its competing phases.", "r²SCAN can give a metal moments that are too large, or that the real one lacks, and can choose the wrong order."], "caution": "Some of these results are doubtful; see the notes after them.", "values": {"anisotropy_constant_MJ_per_m3": -0.05, "anisotropy_energy_meV_per_magnetic_atom": -0.024, "easy_plane_at_right_angles_to": "c", "direction_is_clear_of_the_k_point_error": false, "spin_magnetisation_T": 0.68, "orbital_moments_μB": {"spins along c": {"Fe1": 0.067, "Fe2": 0.062, "Pd1": 0.038, "Pd2": 0.004, "Pd3": 0.034, "Pd4": 0.034, "Pd5": 0.022}, "spins along a": {"Fe1": 0.066, "Fe2": 0.06, "Pd1": 0.037, "Pd2": 0.008, "Pd3": 0.032, "Pd4": 0.035, "Pd5": 0.021}}}, "structure": {"cell": {"a": 3.866, "c": 15.42}, "sites": [["Fe", "1a", 0, 0, 0], ["Fe", "2g", 0, 0, 0.2513], ["Pd", "1c", 0.5, 0.5, 0], ["Pd", "1d", 0.5, 0.5, 0.5], ["Pd", "2h", 0.5, 0.5, 0.249], ["Pd", "4i", 0, 0.5, 0.1244], ["Pd", "4i", 0, 0.5, 0.3741], ["Al", "1b", 0, 0, 0.5]], "relaxed_in": "r²SCAN", "starting_structure": "a calculated one from the Alexandria database"}, "ground_state": {"method": "r²SCAN", "program": "dft", "energy_above_hull_meV_per_atom": 14, "magnetic_order": "ferromagnetic"}, "notes_on_the_results": {"notes": ["Spin–orbit coupling is added to the collinear state by second variation. In r²SCAN the spin moments within atomic spheres are Fe1 3.54, Fe2 3.56, Pd1 0.37, Pd2 0.11, Pd3 0.32, Pd4 0.35, Pd5 0.22 μB. The magnetic atoms are taken to be those of Fe1 and Fe2.", "The spins come out lying in the plane at right angles to c. Along c they cost 0.0241 meV per magnetic atom more, so K = −0.050 MJ/m³, to within about 0.026 from the k-points and how they are summed. K is too near its error, so which direction is easier isn't settled.", "In meV per magnetic atom, the energy along a less that along c is made of +0.0007 from spin–orbit coupling in second variation with smearing, −0.0002 from removing the smearing and −0.0247 from the dipolar fields between the atoms (without a sample's shape). Half the change in each element's spin–orbit energy is Fe +0.0200, Pd −0.0193, Al +0.0000. That splits what two elements cause together equally between them, and would add up to the first part if second order were exact.", "Orbital moments are means over a site's atoms, projected on orthogonalised (Löwdin) atomic orbitals, in second variation, and positive where parallel to the atom's spin.", "The anisotropy field 2|K|/M would be 0.186 T, but no field, magnetic hardness or energy product is given as a value, since K's sign isn't settled.", "The elements' parts nearly cancel, so second variation may be far off a self-consistent result.", "The dipolar part is summed over the spin density of the run without spin–orbit coupling. It leaves out each atom's field on itself, taking an atom to be all the points that lie nearest to it. With touching spheres as the atoms, it would be −0.0246 meV per magnetic atom, in place of −0.0247.", "In its projected form, r²SCAN sees the spin density only along the direction that is being tested, so a tilt of the spins away from that direction has no exchange field.", "By the DFT code's own check, second variation's spin–orbit part may be off even in sign, through terms of higher order in the coupling or too coarse a k-mesh.", "The finest k-mesh has 1,600 points. The directions' energies are summed on it by tetrahedra, which have no smearing but converge more slowly with the k-mesh. The density, the spin and orbital moments and the elements' shares have a Gaussian smearing of 0.1 eV. The PAW data and the cutoff, of 561 eV, are the defaults of the DFT code."]}, "run_times": {"this_property": ["r²SCAN single point (16 atoms, 200 k-points, spin-polarised): 1.8 min on 8 vCPUs (Intel Xeon).", "NumPy and SciPy, dipolar sum over the spin density: 15 s on 8 vCPUs (Intel Xeon).", "r²SCAN single point with force-theorem magnetic anisotropy, continued from the converged state (16 atoms, 200 k-points, 1,600-point k-mesh for the non-self-consistent bands, spin-polarised): 18 min on 8 vCPUs (Intel Xeon).", "Together these used 2.7 vCPU-hours."]}}